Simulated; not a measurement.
{"formula": "Fe3GeC", "space_group": "C2/c", "property": "Bader charges", "method": {"name": "r²SCAN, with Bader's analysis of the density", "program": "our DFT code", "known_error": "In our tests on over 100 crystals, our DFT code's and VASP's mean charges of an element differed by 0.01 e in the median, and by about 0.3 e at most, in perchlorates, where our DFT code's match a calculation with all the electrons."}, "notes": ["A Bader charge is not an oxidation state: in a salt it's usually smaller, and in an alloy it also counts how the atoms share the space.", "Our own script averages the atoms' charges, and gives any maximum of the density on a bond between two like atoms of a non-metal or metalloid to those atoms.", "Electrons between the atoms, as in an electride, count as an atom's unless the density has a maximum there.", "The remaining notes are on the crystal's structure and ground state.", "r²SCAN puts the magnetic metals Cr, Fe and Co too low in energy beside many of their compounds, so one that has been made can seem unstable, most of all where that element is among its competing phases.", "A non-collinear magnetic order, of which none was calculated, may be lower.", "r²SCAN can give a metal moments that are too large, or that the real one lacks, and can choose the wrong order."], "caution": "The crystal's structure or ground state is in some doubt; see the notes after the results.", "values": {"mean_charges_e": {"Fe": 0.57, "Ge": -0.3, "C": -1.4}, "mean_basin_volumes_Å3": {"Fe": 10.3, "Ge": 16.0, "C": 9.1}}, "structure": {"cell": {"a": 9.098, "b": 5.364, "c": 5.39, "beta": 121.73}, "sites": [["Fe", "4e", 0, 0.7099, 0.25], ["Fe", "8f", 0.233, 0.0462, 0.6959], ["Ge", "4e", 0, 0.2373, 0.25], ["C", "4c", 0.25, 0.25, 0]], "relaxed_in": "r²SCAN", "starting_structure": "a calculated one from the Alexandria database"}, "ground_state": {"method": "r²SCAN", "program": "our DFT code", "energy_above_hull_meV_per_atom": 206, "magnetic_order": "antiferromagnetic", "kind_of_order_is_decided_in_this_method": false}, "notes_on_the_results": {"notes": ["The remaining notes are on the crystal's structure and ground state.", "The crystal's relaxation began in space group I4/mcm with 10 atoms in the primitive cell, and didn't keep that symmetry.", "The magnetic order is undecided, since the lowest states are too close to rank with confidence."]}, "run_times": {"this_property": ["Our DFT code, r²SCAN single point with Bader charges (10 atoms, 810 k-points, spin-polarised): 2.1 min on 16 vCPUs (AMD EPYC)."]}}